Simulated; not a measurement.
{"material": "P6/mmm BaAg₅(10-10) on Cmcm ZrSi₂(001)", "family": "joints between two conductors", "design": {"substrate": "ZrSi2", "film": "BaAg5", "fit": 1}, "method": "One abrupt interface between two stoichiometric slabs in vacuum, at 0 K, with the film strained to the substrate. Indices are on the axes of each space group's standard setting. Each crystal was relaxed beforehand in r²SCAN+rVV10 in VASP. The learned potential PET-MAD ranked its faces and endings, and with D3 chose the arrangement, and but for magnetic metals and some other magnets set the film's thinning and inner displacements and each slab's far face, which DFT holds as they are. r²SCAN+rVV10 in our DFT code (PAW, 480 eV, dipole correction) relaxed up to 6 Å on each side of the interface, and the same atoms of each slab alone, for up to three pairs of endings. The values are those of the pair with the highest work of separation less the cost of its two cuts, which is the potential's less what the bare slabs gain in DFT.", "check_against_measurements": {"summary": "The works were compared with published values for 30 pairs. The 6 pairs of solid elements, whose values rest on estimated surface energies, were 0.27 J/m² off (root mean square), but the 24 of a metal on a carbide, nitride or boride, mostly measured as liquid drops and then raised by 28% (the median by which the solid metals' calculated surface energies exceed their liquids' measured surface tensions), were 1.3 J/m² too high on average, and their differences hardly beat predicting none (1.15 against 1.26 J/m²). The work functions of 41 faces, nearly all of elements, were 0.31 eV off, and 0.11 eV too low on average. Works between other compounds, and the distance, are unchecked. About a fifth of the library was added after this comparison: most of its magnets, ordered alloys and semimetals, every crystal of over 24 atoms, and those with Pr, Nd or a noble gas.", "properties": {"work of separation": {"bar": "missed, with an error in a change of 1.18 J/m², against a bar of 0.45 and 1.44 for predicting no change", "least_change_taken_as_resolved": "1.45 J/m²"}, "contact potential": {"bar": "missed, with an error in a change of 0.41 eV, against a bar of 0.30 and 0.82 for predicting no change", "least_change_taken_as_resolved": "0.45 eV"}}}, "warnings": ["Nothing tests how far the two crystals would react in time, or whether this interface could be grown. Other faces, endings or oxygen contents can give very different values."], "substrate": {"formula": "ZrSi2", "space_group": "Cmcm", "lattice_lengths_A": [3.682, 14.811, 3.664], "face": "(001)", "cells_in_the_ending": 1, "outer_planes_before_relaxing": "ZrSi₂, ZrSi₂ at 1.8 Å", "on_the_relaxed_bare_face": "each element's outermost atom lies at a depth of 0.0 Å for Si and 0.2 Å for Zr", "bare_work_function_eV": 4.43}, "film": {"formula": "BaAg5", "space_group": "P6/mmm", "lattice_lengths_A": [5.825, 5.825, 4.541], "face": "(10-10)", "cells_in_the_ending": 1, "outer_planes_before_relaxing": "Ag, Ag₂ at 0.8 Å, Ag at 1.7 Å", "on_the_relaxed_bare_face": "each element's outermost atom lies at a depth of 0.0 Å for Ag and 3.1 Å for Ba", "note": "The lattice lengths are the unstrained crystal's, and the bare levels the strained film's.", "bare_work_function_eV": 4.22}, "fit": "2 cells of BaAg₅(10-10) on 2 of ZrSi₂(001), with [1-21-3] along [100], in 54.5 Å² and 78 atoms; the film is strained by +3.4% and −0.3% in the plane and −1.5% along its normal", "values": {"work_of_separation_J_per_m2": 1.8, "shortest_distance_across_A": 2.43, "contact_potential_eV": -0.22}, "standard_errors": {}, "definitions": {"work_of_separation_J_per_m2": "The energy to part the interface into two relaxed slabs, with the film still strained.", "shortest_distance_across_A": "The shortest distance between an atom of the substrate and one of the film.", "contact_potential_eV": "The film's work function less the substrate's, on the bare faces that join."}, "search": ["the learned potential PET-MAD, with D3's dispersion, relaxed 32 placings of 2 pairs of endings, and has a work of separation of 2.04 J/m² for this one", "ZrSi₂ ends, before relaxing and in one cell of its face, in ZrSi₂, ZrSi₂ at 1.8 Å", "BaAg₅ ends, before relaxing and in one cell of its face, in Ag, Ag₂ at 0.8 Å, Ag at 1.7 Å"], "other_endings": ["in the same DFT with BaAg₅ ending in BaAg, Ag at 1.7 Å, Ag₂ at 2.5 Å, which ranks 0.37 J/m² behind: contact potential −1.66 eV and work of separation 1.42 J/m², with a bare work function of 2.77 eV for BaAg₅ and Ag–Si nearest across (its joined cell's furthest atom, of Ag, moved 0.98 Å; less sure, for the start of a reaction or of mixing)"], "bonding": "shortest distance across 2.43 Å (Ag–Si, the film's atom first); contacts within 1.17 times their covalent radii and 0.7 Å of both atoms' shortest: Ag–Si 16.5 per nm² at 2.43–2.74 Å, Ag–Zr 11.0 per nm² at 2.92–3.33 Å", "structure": {"cell_A": [[-7.364, 0.0, 0.0], [1.841, -7.406, 0.0], [0.0, 0.0, 40.32]], "symbols": "Zr Si Si Zr Si Si Zr Si Si Zr Si Si Zr Si Si Zr Si Si Zr Si Si Zr Si Si Zr Si Si Zr Si Si Zr Si Si Zr Si Si Zr Si Si Zr Si Si Ba Ag Ag Ag Ag Ag Ba Ag Ag Ag Ag Ag Ba Ag Ag Ag Ag Ag Ba Ag Ag Ag Ag Ag Ba Ag Ag Ag Ag Ag Ba Ag Ag Ag Ag Ag", "substrate_atoms": 42, "positions_from_the_learned_potential_A": [[-5.52, -5.86, 7.38], [-5.52, -0.52, 7.14], [0.0, -3.79, 7.45], [0.0, -1.54, 9.06], [0.0, -6.68, 9.14], [-5.52, -3.7, 9.1], [-5.52, -5.84, 10.98], [-5.52, -0.8, 10.95], [0.0, -3.69, 10.99], [-0.0, -1.57, 12.79], [0.0, -6.64, 12.79], [-5.52, -3.7, 12.79], [-5.52, -5.84, 14.61], [-5.52, -0.79, 14.62], [0.0, -3.7, 14.59], [-0.01, -1.54, 16.46], [-0.0, -6.61, 16.45], [-5.55, -3.72, 16.48], [-5.5, -5.92, 18.25], [-5.46, -0.63, 18.33], [-0.01, -3.81, 18.18], [-1.84, -5.86, 7.38], [-1.84, -0.52, 7.14], [-3.68, -3.79, 7.45], [-3.68, -1.54, 9.06], [-3.68, -6.68, 9.14], [-1.84, -3.7, 9.1], [-1.84, -5.84, 10.98], [-1.84, -0.8, 10.95], [-3.68, -3.69, 10.99], [-3.68, -1.57, 12.79], [-3.68, -6.64, 12.79], [-1.84, -3.7, 12.79], [-1.84, -5.85, 14.61], [-1.84, -0.77, 14.63], [-3.68, -3.71, 14.6], [-3.68, -1.55, 16.46], [-3.68, -6.63, 16.44], [-1.81, -3.73, 16.48], [-1.84, -5.9, 18.27], [-1.91, -0.52, 18.39], [-3.68, -3.75, 18.06], [-3.58, -4.77, 33.18], [0.1, -4.78, 33.03], [-1.28, -6.63, 31.42], [-1.07, -3.83, 30.64], [-3.34, -2.01, 30.64], [-3.58, -4.78, 29.82], [-1.28, -6.62, 28.16], [-2.2, -2.92, 28.16], [-3.58, -4.78, 26.52], [-3.35, -2.0, 25.67], [-1.05, -3.85, 25.68], [-5.88, -2.93, 24.83], [-3.55, -4.79, 23.36], [0.03, -4.71, 23.25], [-1.31, -6.62, 21.49], [-0.91, -4.03, 20.63], [-3.52, -1.79, 19.92], [-3.63, -4.62, 20.32], [-0.82, -1.07, 33.18], [-4.5, -1.07, 33.03], [-5.88, -2.93, 31.42], [-5.67, -0.13, 30.64], [1.27, -5.72, 30.64], [-0.82, -1.07, 29.82], [-5.88, -2.92, 28.16], [-4.97, -6.63, 28.16], [-0.82, -1.07, 26.52], [1.25, -5.7, 25.67], [-5.65, -0.14, 25.68], [-1.28, -6.63, 24.83], [-0.89, -1.19, 23.04], [-4.5, -1.08, 23.15], [-5.73, -2.92, 21.44], [-3.82, -7.4, 20.81], [1.29, -5.78, 21.08], [-0.08, -1.66, 19.54]], "relaxed_positions_A": [[-5.52, -5.86, 7.38], [-5.52, -0.52, 7.14], [0.0, -3.79, 7.45], [0.0, -1.54, 9.06], [0.0, -6.68, 9.14], [-5.52, -3.7, 9.1], [-5.52, -5.84, 10.98], [-5.52, -0.8, 10.95], [0.0, -3.69, 10.99], [0.0, -1.57, 12.79], [0.0, -6.64, 12.79], [-5.52, -3.7, 12.79], [-5.52, -5.85, 14.63], [-5.53, -0.76, 14.64], [-0.01, -3.7, 14.61], [-0.01, -1.53, 16.47], [0.0, -6.64, 16.46], [-5.54, -3.7, 16.5], [-5.51, -5.9, 18.26], [-5.47, -0.66, 18.35], [-0.01, -3.82, 18.17], [-1.84, -5.86, 7.38], [-1.84, -0.52, 7.14], [-3.68, -3.79, 7.45], [-3.68, -1.54, 9.06], [-3.68, -6.68, 9.14], [-1.84, -3.7, 9.1], [-1.84, -5.84, 10.98], [-1.84, -0.8, 10.95], [-3.68, -3.69, 10.99], [-3.68, -1.57, 12.79], [-3.68, -6.64, 12.79], [-1.84, -3.7, 12.79], [-1.84, -5.86, 14.63], [-1.84, -0.76, 14.63], [-3.68, -3.7, 14.63], [-3.68, -1.53, 16.47], [-3.68, -6.65, 16.47], [-1.81, -3.7, 16.5], [-1.83, -5.89, 18.28], [-1.9, -0.55, 18.4], [-3.69, -3.75, 18.07], [-3.56, -4.74, 33.22], [0.11, -4.74, 33.08], [-1.27, -6.59, 31.46], [-1.05, -3.8, 30.68], [-3.32, -1.98, 30.68], [-3.57, -4.74, 29.86], [-1.26, -6.59, 28.2], [-2.19, -2.89, 28.2], [-3.57, -4.74, 26.56], [-3.34, -1.96, 25.72], [-1.04, -3.81, 25.72], [-5.87, -2.89, 24.87], [-3.52, -4.76, 23.39], [0.05, -4.67, 23.29], [-1.34, -6.58, 21.5], [-0.91, -4.0, 20.68], [-3.54, -1.79, 19.94], [-3.62, -4.62, 20.34], [-0.8, -1.03, 33.22], [-4.49, -1.04, 33.08], [-5.87, -2.89, 31.46], [-5.66, -0.1, 30.68], [1.28, -5.68, 30.68], [-0.81, -1.04, 29.86], [-5.86, -2.88, 28.2], [-4.95, -6.59, 28.2], [-0.81, -1.04, 26.56], [1.26, -5.66, 25.72], [-5.64, -0.11, 25.72], [-1.27, -6.59, 24.87], [-0.9, -1.14, 23.05], [-4.5, -1.04, 23.2], [-5.73, -2.89, 21.47], [-3.83, -7.36, 20.81], [1.29, -5.73, 21.12], [-0.08, -1.67, 19.56]], "largest_force_eV_per_A": 0.012}, "run_times": ["structure search with the learned potential PET-MAD and D3 (78 atoms): 169 s on 16 vCPUs (AMD EPYC).", "r²SCAN+rVV10 relaxation of a slab in our DFT code, 5 runs (36 to 78 atoms): 20 to 155 s each on 16 vCPUs (AMD EPYC, Intel Xeon).", "r²SCAN+rVV10 single point of a slab in our DFT code, 5 runs (36 to 78 atoms): 45 to 386 s each on 16 vCPUs (AMD EPYC, Intel Xeon)."]}